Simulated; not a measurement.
{"formula": "ScSi2", "space_group": "I4_1/amd", "property": "phonon-limited electrical resistivity", "method": {"name": "Harmonic phonons and their coupling to the electrons by linear response in r²SCAN, without spin–orbit coupling, and then the Boltzmann equation, whose result our own script scales to the converged plasma energy", "program": "dft", "known_error": "In our tests it gave 0.35 to 1.6 times the measured resistivities of 37 compounds, and typically 0.85 times."}, "notes": ["The mesh of phonons stands for a supercell 11 Å wide. The electrons' smearing of 0.4 eV, with which the phonons were calculated, can hide a weak charge-density wave. For the sums over the Fermi surface, the phonons and their coupling were interpolated onto a much denser mesh.", "The resistivity that is given without an axis is the inverse of the conductivity's mean over directions, the mean free path is a mean too, and the plasma energy a root mean square.", "In our tests on 20 superconductors, λ in r²SCAN was typically 1.5 times the value inferred from experiment."], "caution": "Some of these results are doubtful; see the notes after them.", "structure": {"origin_choice": 2, "cell": {"a": 3.695, "c": 29.663}, "sites": [["Sc", "8e", 0, 0.25, 0.0519], ["Si", "4a", 0, 0.75, 0.125], ["Si", "4b", 0, 0.25, 0.375], ["Si", "8e", 0, 0.25, 0.2253]], "relaxed_in": "r²SCAN", "starting_structure": "a calculated one from the Alexandria database"}, "values": {"resistivity_300K_microohm_cm": 24, "resistivity_by_axis_300K_microohm_cm": {"a": 18, "c": 76}, "resistivity_rise_300K_percent_per_K": 0.4, "resistivity_77K_microohm_cm": 2.2, "resistivity_of_8nm_wire_along_best_of_three_axes_300K_microohm_cm": 31, "current_weighted_mean_free_path_300K_nm": 6.2, "drude_lifetime_300K_fs": 8.7, "electronic_thermal_conductivity_by_wiedemann_franz_300K_W_per_m_K": 30, "plasma_energy_eV": 4.8, "plasma_energy_by_axis_eV": {"a": 5.6, "c": 2.7}, "root_mean_square_fermi_speed_1e6_m_per_s": 0.6, "states_of_both_spins_at_fermi_level_per_eV_per_atom": 0.42, "electron_phonon_coupling_lambda": 0.5, "transport_electron_phonon_coupling": 0.53, "phonon_energy_below_which_half_of_the_transport_coupling_lies_meV": 27, "phonon_energy_below_which_half_of_the_resistivity_at_77K_lies_meV": 23}, "ground_state": {"method": "r²SCAN", "program": "dft", "energy_above_hull_meV_per_atom": 76, "magnetic_order": "none"}, "notes_on_the_results": {"notes": ["In μΩ cm, the resistivity is 1207 times the transport coupling, λ_tr, over the square of the plasma energy in eV, times 0.91 for how fully 300 K excites the phonons, and times 0.97 for the rest: the current favours the states that scatter least, and the bands change within kT of the Fermi level. The rise with temperature and the value at 77 K are by Ziman's formula, which at 77 K lay 10 to 80% above the full Boltzmann equation in our tests.", "The wire is a square one along a, the best of three directions at right angles, whose walls scatter every electron diffusely. Wires in other directions may differ: in our two tests on cubic metals, they gave up to 7% more in NiAl, and about twice as much in ReO₃.", "The mean free path isn't scaled to the converged plasma energy, and its convergence with the mesh for the Fermi surface wasn't checked. With an eighth of the points on the mesh for the Fermi surface, the resistivity comes out within 1%, and the wire's differs by under 1%. The full mesh's density of states is within 3% of the converged one. The phonons' own mesh wasn't refined. The phonons were calculated directly at none of the wavevectors that would double the primitive cell, so an instability there could be missed."]}, "run_times": {"this_property": ["r²SCAN single point, 2 runs (12 atoms): 5 s (49 k-points) and 10 s (484 k-points) on 4 vCPUs (Intel Xeon).", "r²SCAN relaxation (12 atoms, 200 k-points, 3 steps): 9 s on 16 vCPUs (Intel Xeon).", "r²SCAN DFPT electron–phonon coupling with its ground state, Boltzmann resistivity and Eliashberg equations (12 atoms, 243 k-points, 9-point q-mesh, 4,608-point fine k- and q-mesh): 39 min on 60 vCPUs (Intel Xeon).", "Together these used 39 vCPU-hours."]}}